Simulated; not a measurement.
{"formula": "Ba8PdAu2In", "space_group": "P2/m", "property": "Mössbauer parameters", "of": {"nucleus": "197Au"}, "method": {"name": "r²SCAN", "program": "dft", "known_error": "Those of linear gold(I) were 11 to 38% too small, and those of square-planar gold(III) up to 1.9 mm/s off, most of all where the measured one is near zero."}, "notes": ["Spin–orbit coupling is left out, which can move the gradients at and beside Au and In. In our tests it moved some heavy elements' by next to nothing, and Bi's in Bi₂Se₃ by over half.", "Where the asymmetry is near 1, the signs and Vzz's axis say little.", "The line was fitted to shifts from −1.47 to +2.45 mm/s, so one outside that range may be further off."], "structure": {"cell": {"a": 7.728, "b": 9.943, "c": 7.894, "beta": 91.19}, "sites": [["Ba", "2m", 0.2741, 0, 0.6865], ["Ba", "2n", 0.2842, 0.5, 0.6675], ["Ba", "4o", 0.219, 0.2275, 0.1807], ["Pd", "1a", 0, 0, 0], ["Au", "2l", 0.5, 0.2453, 0.5], ["In", "1b", 0, 0.5, 0]], "relaxed_in": "r²SCAN", "starting_structure": "a calculated one from the Alexandria database"}, "values": {"sites": {"Au": {"isomer_shift_mm_per_s": null, "quadrupole_splitting_mm_per_s": -0.35, "Vzz_1e21_V_per_m2": -2.91, "asymmetry": 0.91, "Vzz_axis": "at 84° to its shortest bond (to Ba)"}}}, "ground_state": {"method": "r²SCAN", "program": "dft", "energy_above_hull_meV_per_atom": 65, "magnetic_order": "none", "kind_of_order_is_decided_in_this_method": false}, "notes_on_the_results": {"notes": ["The parameters are for atoms at rest. Velocities are for the γ ray of 77.3 keV. The splitting has the sign of eQVzz, for the ground level's tabulated quadrupole moment Q of +547 mb (Stone, IAEA, INDC(NDS)-0833, 2021).", "At Au the isomer shift comes out as +8.42 mm/s.", "By Löwdin's projections in the DFT code, Au's d orbitals hold 9.71 electrons, and dxy + dx²−y² − (dxz + dyz)/2 − dz² is −0.01, with z along the axis of Vzz. These counts move charge from anions to cations, so they compare only between sites with like neighbours, and to about 0.03 electron. A positive imbalance makes Vzz more positive, but uneven p orbitals, which aren't counted, often outweigh it.", "The isomer shift is against a source in Pt, from the density at the nucleus by a straight line that is fitted to the measured shifts of 12 sites. It misses those by nearly a fifth of their range, so the shift isn't given as a value."]}, "run_times": {"this_property": ["r²SCAN single point with electric field gradients (12 atoms, 336 k-points): 3.5 min on 4 vCPUs (Intel Xeon).", "r²SCAN single point with electric field gradients on a coarser k-mesh as a check (12 atoms, 150 k-points): 2.4 min on 4 vCPUs (Intel Xeon).", "r²SCAN single point (12 atoms, 150 k-points): 18 s on 16 vCPUs (AMD EPYC).", "Together these used 28 vCPU-minutes."]}}